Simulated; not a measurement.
{"formula": "KFeInH6", "space_group": "P312", "property": "Mössbauer parameters", "of": {"nucleus": "57Fe"}, "method": {"name": "r²SCAN", "program": "dft", "known_error": "In our tests its isomer shifts missed 37 measured ones by 0.07 mm/s on average, and its splittings were typically a quarter off, but far more in FeSi, FeP and FeSe and where d orbitals are nearly degenerate."}, "notes": ["The parameters are for atoms at rest. Velocities are for the γ ray of 14.41 keV. The splitting has the sign of eQVzz, for the excited level's tabulated quadrupole moment Q of +160 mb (Stone, IAEA, INDC(NDS)-0833, 2021).", "The isomer shift is against α-iron, at room temperature, from the density at the nucleus by a straight line that is fitted to the measured shifts of 37 sites.", "Spin–orbit coupling is left out, which can move the gradients at and beside In. In our tests it moved some heavy elements' by next to nothing, and Bi's in Bi₂Se₃ by over half.", "The remaining notes are on the crystal's structure and ground state.", "The gap in r²SCAN is typically 20 to 30% too narrow, by our tests.", "r²SCAN puts the magnetic metals Cr, Fe and Co too low in energy beside many of their compounds, so this crystal's energy above the hull may be too high."], "structure": {"cell": {"a": 4.558, "c": 5.898}, "sites": [["K", "1a", 0, 0, 0], ["Fe", "1d", "1/3", "2/3", 0.5], ["In", "1f", "2/3", "1/3", 0.5], ["H", "6l", 0.0866, 0.3883, 0.3292]], "relaxed_in": "r²SCAN", "starting_structure": "a guess, made by putting other elements into a known structure and scaling its cell"}, "values": {"sites": {"Fe": {"isomer_shift_mm_per_s": 0.07, "quadrupole_splitting_mm_per_s": 0.13, "Vzz_1e21_V_per_m2": 0.77, "asymmetry": 0, "Vzz_axis": "along c"}}}, "ground_state": {"method": "r²SCAN", "program": "dft", "energy_above_hull_meV_per_atom": 30, "magnetic_order": "none"}, "notes_on_the_results": {"notes": ["By Löwdin's projections, Fe's d orbitals hold 7.17 electrons, and dxy + dx²−y² − (dxz + dyz)/2 − dz² is +0.07, with z along the axis of Vzz. These counts move charge from anions to cations, so they compare only between sites with like neighbours, and to about 0.03 electron. A positive imbalance makes Vzz more positive, but uneven p orbitals, which aren't counted, often outweigh it."]}, "run_times": {"this_property": ["r²SCAN single point with electric field gradients (9 atoms, 448 k-points): 13 s on 4 vCPUs (Intel Xeon).", "r²SCAN single point (9 atoms, 448 k-points): 25 s on 4 vCPUs (Intel Xeon).", "Together these used 2.5 vCPU-minutes."]}}